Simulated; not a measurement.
{"formula": "MoO3", "space_group": "Pna2_1", "property": "point defect", "of": {"defect": "S on O's site", "site": ["O", "4a", 0.1987, 0.2867, 0.4594]}, "method": {"name": "r²SCAN supercell at one k-point, searched from several starting structures in PBEsol, relaxed in VASP, given its energies by single points in our DFT code, corrected for its size, and set against HSE06's band edges", "program": "VASP 6.6.1 for the supercells' structures, with our DFT code for their energies, our DFT code for the band edges and the permittivity, and pydefect 0.10.1 for the correction", "known_error": "This sort of defect wasn't checked systematically, but donors' levels deeper than 0.1 eV were 0.4 eV from measured ones on average, and anion vacancies' 0.6 eV; formation energies were 0.5 eV off for Schottky and Frenkel pairs, nearly all in halides, and a like calculation of neutral oxygen vacancies was 0.8 eV off. All those tests but the oxygen vacancies' had VASP's energies for the supercells, and not our DFT code's. The cells weren't relaxed again in our DFT code, which would usually change the energies only slightly. A capture's relaxation and emission peak are more sensitive to that."}, "notes": ["The remaining notes are on the crystal's structure and ground state.", "The gap in r²SCAN is typically 20 to 30% too narrow, by our tests."], "caution": "Some of these results are doubtful; see the notes after them.", "structure": {"cell": {"a": 5.587, "b": 5.423, "c": 7.163}, "sites": [["Mo", "4a", 0.0834, 0.006, 0], ["O", "4a", 0.0083, 0.9309, 0.2479], ["O", "4a", 0.1987, 0.2867, 0.4594], ["O", "4a", 0.2488, 0.271, 0.0362]], "relaxed_in": "r²SCAN", "starting_structure": "a calculated one from the Materials Project"}, "values": {"host_band_gap_eV": 3.08, "stable_charges": [4, 3, 1, 0], "further_charges_may_be_stable": true, "transition_levels": [{"charges": "+4/+3", "above_valence_band_eV": 2.38, "below_conduction_band_eV": 0.7}, {"charges": "+3/+1", "above_valence_band_eV": 2.4, "below_conduction_band_eV": 0.67}, {"charges": "+1/0", "above_valence_band_eV": 2.44, "below_conduction_band_eV": 0.63}], "formation_energy_with_fermi_level_at_valence_band_top_eV": {"+4": null, "+3": -3.69, "+2": null, "+1": 1.12, "0": 3.56, "-1": 6.75}, "formation_energy_with_fermi_level_in_mid_gap_eV": null, "growth_for_these_energies": {"favours_the_defect": "most", "chemical_potentials_from_elements_at_0_K_eV": {"S": -1.39, "O": -1.23}, "in_equilibrium_with": ["solid Mo₉O₂₆ from the Materials Project", "solid Mo₂O₄(SO₄) (structure by analogy)"]}, "unpaired_electrons": {"+4": null, "+3": 1, "+1": 1, "0": 0}}, "ground_state": {"method": "r²SCAN", "program": "our DFT code", "energy_above_hull_meV_per_atom": 0, "magnetic_order": "none"}, "notes_on_the_results": {"notes": ["Charges from +4 to −2 were calculated, in a supercell of 64 atoms whose images lie 10.6 Å apart. There, at one mean-value k-point, away from Γ, VASP relaxed 23 defect structures with PBEsol, and then, with r²SCAN, the best at each charge that the defect held. A relaxation stops, often at its first step in the second functional, once it is predicted to gain under 4 meV more in the first or 8 meV in the second, and that gain is counted. One that runs out of steps may have up to 50 meV left. The size correction (after Kumagai and Oba) uses a static permittivity of 10 to 125 by axis. Of three sites it is on the one that is lowest at a charge of 0, by 0.00 and 0.27 eV in PBEsol. Its other charges were started only there, and on another site its levels may differ.", "Aligned by the mean electrostatic potential, HSE06's valence-band top lies 0.65 eV below r²SCAN's, and its conduction-band bottom 0.24 eV above r²SCAN's, whose gap is 2.19 eV with the supercell's settings. Unless it is said below, a deep level stays put while those edges move, so its depth changes by that edge's shift.", "The formation energies and levels are from single points in our DFT code with r²SCAN, at the same k-point, on the structures that VASP relaxed: the perfect cell's and the defect's at charges of +4, +3, +2, +1, 0 and −1, and also as the trapped hole distorts it. The elements' energies are our DFT code's too, as the chemical potentials are. The structures, the spins, the orbitals that decide which states count and the relaxation that follows a capture are VASP's. So are r²SCAN's own gap and band edges above, and the energy by which the perfect crystal traps a carrier, which therefore compares only roughly with the energies here.", "The level (+3/+1) takes more than one electron at once, but a charge between may be stable, so a negative U isn't shown. No negative state was found to be stable in the gap (though the crossing (0/−1) lies only 0.11 eV inside the conduction band).", "At a charge of 0, it has 2 Mo at 2.17 to 2.55 Å, where O had 2 Mo at 1.73 to 2.26 Å, and lies 1.0 Å off the site. At a charge of +1, with one unpaired electron and 64% of the atoms' spin on four Mo, it has 1 O at 1.62 Å, where O had 1 Mo at 1.73 Å (of which 1 Mo is now 2.59 Å away), and lies 1.0 Å off the site, and one O atom has moved 0.8 Å towards the defect's site. At a charge of +3, with one unpaired electron and 56% of the atoms' spin on three Mo, it has 2 O at 1.55 to 1.60 Å, where O had 1 Mo at 1.73 Å (of which 1 Mo is now 2.44 Å away), and lies 1.6 Å off the site, and one O atom has moved 1.0 Å off its site. At a charge of +4, it has 2 O at 1.53 to 1.59 Å, where O had 1 Mo at 1.73 Å (of which 1 Mo is now 2.43 Å away), and lies 1.5 Å off the site, and one O atom has moved 1.0 Å towards the defect's site.", "At a charge of +4 at least one starting structure didn't settle, or rearranged the whole cell, and is left out.", "O₂ is taken as no richer than at 1000 K and 1 bar, and all else is at 0 K. With the Fermi level near enough to the valence-band top its energy is below zero, so it would form until it had pushed the Fermi level back.", "At a charge of −1, where it isn't stable, the last carriers may be the band's own, which only so small a cell holds near the defect. No charge more positive than +4 was calculated, though it may reach one, so a level may be missing, and the formation energy too high. An electron that might trap itself beside it wasn't sought. Only the nearest neighbours are listed, so longer bonds may be left out. In such a compound of Mo, HSE06's gap may be too wide as well as too narrow, and the levels' depths err with it. The edges' error also passes into the formation energies of charged states, and of those with a shallow or localised carrier.", "With two or more holes, this defect may have a lower structure than the search found, since the atoms around it can then bond or move in more ways than were tried. So the values that this is likeliest to change aren't given, and the others are for the structures that were found.", "The remaining notes are on the crystal's structure and ground state.", "The crystal's relaxation began in space group Pc with 16 atoms in the primitive cell, and ended within 0.03 Å of the higher symmetry of space group Pna2_1."]}, "run_times": {"this_property": ["Our DFT code, r²SCAN single point (16 atoms, 48 k-points): 7 s on 4 vCPUs (AMD EPYC).", "Our DFT code, HSE06 single point with band energies (16 atoms, 54 k-points, bands at 3 k-points): 83 s on 16 vCPUs (AMD EPYC).", "Our DFT code, r²SCAN single point with band energies (16 atoms, 96 k-points, bands at 4 k-points): 16 s on 4 vCPUs (AMD EPYC).", "Our DFT code, r²SCAN DFPT Γ-point phonons, permittivity and Born charges with their ground state (16 atoms, 72 k-points, further k-points of its own for the field's response): 53 s on 16 vCPUs (AMD EPYC).", "Our DFT code, r²SCAN DFPT Γ-point phonons with their ground state (16 atoms, 280 k-points): 2.0 min on 16 vCPUs (AMD EPYC).", "pydefect, finite-size charge corrections, 30 runs: 2 to 6 s each on 4 vCPUs (AMD EPYC), summing to 90 s.", "Our DFT code, r²SCAN single point, 8 runs (64 atoms, 1 k-point): from 14 s to 34 s (spin-polarised, charged cell) on 4 vCPUs (Intel Xeon), summing to 3.2 min.", "Our DFT code, r²SCAN single point with band energies (16 atoms, 96 k-points, bands at 14 k-points): 21 s on 4 vCPUs (Intel Xeon).", "Its runs, timed or not, include those on the perfect crystal, and any on an element, but not those behind its hull of competing phases."]}}